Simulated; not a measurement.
{"formula": "C3BiH9", "space_group": "P-1", "property": "relaxed structure and formation energy", "method": {"name": "r²SCAN+rVV10", "program": "our DFT code", "known_error": "On molecular and organic crystals with hydrogen in our tests, none with a Hubbard U, it put 14 formation energies 0.1 eV per atom below their measured enthalpies, and made volumes 5% too small, on average. Its competing phases and elements may have used any of our builds. Put on one zero, their energies agreed within 0.13 meV per atom in nine of ten, but about one magnetic run in fifty ended in another state."}, "notes": ["The values with spin–orbit coupling rest on a further run, with no atom moved. All the others leave it out. In our tests on six compounds, our DFT code and VASP differed by 0.01 eV per atom on average in the coupling's effect on the formation energy.", "The hull is built from a list of measured and predicted phases of these elements, in the same method. Most of those were relaxed by a learned potential and then loosely by DFT, which in a few left the potential's cell as it was.", "Without spin–orbit coupling, which lowers free atoms of Tl, Pb, Bi and Po, the cohesive energy is too high.", "The formation energy leaves out zero-point energy, which matters with so much hydrogen.", "The cohesive energy is relative to free atoms, and not to free molecules.", "An organic compound can lie far above the hull and still keep, since its bonds change only over high barriers.", "A label such as C1 counts that element's sites, in the structure's order.", "In a crystal of molecules, the gap in r²SCAN+rVV10 was typically 35 to 45% narrower than by G₀W₀ in our tests.", "With spin–orbit coupling a gap in r²SCAN+rVV10 is usually too narrow, so it needn't be nearer the real one than the gap without."], "values": {"formation_energy_eV_per_atom": -0.053, "energy_above_hull_meV_per_atom": 170, "cohesive_energy_eV_per_atom": 3.64, "band_gap_eV": 3.97, "gap_is_direct": false, "least_direct_gap_eV": 4.02, "density_g_per_cm3": 3.13, "volume_Å3_per_atom": 10.37, "magnetic_order": "none", "formation_energy_with_spin_orbit_eV_per_atom": -0.038, "band_gap_with_spin_orbit_eV": 3.83, "least_direct_gap_with_spin_orbit_eV": 3.88, "dimensions_of_bonding": 0, "is_polar": false, "nearest_neighbours_Å": {"C–H": 1.09, "C–Bi": 2.27}, "neighbours": {"C1, C2 and C3": "3 H at 1.09 Å and 1 Bi at 2.27 to 2.28 Å", "Bi": "3 C (2 at 2.27 and 1 at 2.28 Å) [BiC₃ trigonal pyramid]", "H1, H2, H3, H4, H5, H6, H7, H8 and H9": "1 C at 1.09 Å"}, "shortest_distances_of_other_pairs_Å": {"Bi–Bi": 3.93}, "lowest_mixture_of_other_formulas": [{"formula": "CH4", "space_group": "I-43m", "share_of_atoms": 0.865, "formation_energy_eV_per_atom": -0.258, "structure_is_from": "the Materials Project"}, {"formula": "Bi", "share_of_atoms": 0.077}, {"formula": "C", "share_of_atoms": 0.058}], "energy_above_that_mixture_meV_per_atom": 170}, "measured": ["The calculation began from the structure of COD 4081633 (Schulz et al., Organometallics, 2013, doi:10.1021/om400730r).", "Measured: volume 11.32 Å³/atom (150 K, diffraction)."], "structure": {"cell": {"a": 6.01, "b": 6.382, "c": 8.628, "alpha": 101.54, "beta": 96.89, "gamma": 120.5}, "sites": [["C", "2i", 0.0223, 0.3659, 0.1684], ["C", "2i", 0.164, 0.2414, 0.7131], ["C", "2i", 0.4381, 0.7762, 0.6228], ["Bi", "2i", 0.3739, 0.6608, 0.8536], ["H", "2i", -0.0303, 0.8005, 0.402], ["H", "2i", -0.0695, 0.6777, 0.7212], ["H", "2i", 0.0061, 0.2301, 0.0612], ["H", "2i", 0.1779, 0.56, 0.1759], ["H", "2i", 0.0494, 0.128, 0.7868], ["H", "2i", 0.3125, 0.1984, 0.6888], ["H", "2i", 0.2444, 0.6742, 0.5334], ["H", "2i", 0.5302, 0.9813, 0.6496], ["H", "2i", 0.4306, 0.275, 0.4255]], "relaxed_in": "r²SCAN+rVV10", "before_relaxation": {"source": "a measured one from the Crystallography Open Database", "space_group": "P-1", "cell": {"a": 6.112, "b": 6.6, "c": 8.762, "alpha": 104.02, "beta": 97.32, "gamma": 116.86}, "sites": [["C", "2i", 0.004, 0.333, 0.17], ["C", "2i", 0.176, 0.274, 0.703], ["C", "2i", 0.431, 0.794, 0.64], ["Bi", "2i", 0.3635, 0.6675, 0.8597], ["H", "2i", 0.0027, 0.784, 0.3509], ["H", "2i", 0.0065, 0.7921, 0.7843], ["H", "2i", 0.0387, 0.2991, 0.0631], ["H", "2i", 0.1427, 0.4909, 0.2439], ["H", "2i", 0.1823, 0.1796, 0.7723], ["H", "2i", 0.2657, 0.2573, 0.6204], ["H", "2i", 0.3453, 0.6543, 0.5394], ["H", "2i", 0.3622, 0.9021, 0.6367], ["H", "2i", 0.3855, 0.1187, 0.3488]]}}, "notes_on_the_results": {"notes": ["DFT reaches this structure both by itself and after a learned potential has taken the relaxation's first steps. No distortion of lower symmetry was looked for, except any that an order of spins or orbitals brings, so the crystal may be unstable against one.", "Its volume ends 8% smaller than in the measured structure from which it began. The calculation leaves out thermal and zero-point expansion.", "The strongest bonds, judged by their lengths, form separate C₃BiH₉ groups, and the shortest contact between those is H–H at 2.35 Å. Between atoms other than H it is C–C at 3.68 Å.", "The formation energy is relative to graphite, rhombohedral Bi and H₂ molecules.", "No moments survive from a start with parallel spins.", "The band gap is indirect, from a point near k = (−0.41, 0.14, 0.1) to the zone-boundary point k = (0.5, 0, −0.5). The least direct gap lies at the zone-boundary point k = (0.5, 0, −0.5). Here k is in the reciprocal axes of the conventional cell."]}, "run_times": {"relaxation_and_ground_state": ["The learned potential PET-MAD, first guess at the structure, which DFT may not use (26 atoms): 23 s on 4 vCPUs (AMD EPYC).", "Our DFT code, r²SCAN+rVV10 single point, 2 runs (26 atoms, spin-polarised): 7 s (32 k-points) and 7 s (40 k-points) on 16 vCPUs (AMD EPYC).", "Our DFT code, r²SCAN+rVV10 single point (26 atoms, 24 k-points): 9 s on 4 vCPUs (AMD EPYC).", "Our DFT code, r²SCAN+rVV10 relaxation, 5 runs (26 atoms): from 7 s (40 k-points, 2 steps) to 15 s (32 k-points, 12 steps) on 16 vCPUs (AMD EPYC), summing to 55 s.", "Our DFT code, r²SCAN+rVV10 single point with band energies, 3 runs (26 atoms, 40 k-points): from 6 s (bands at 15 k-points) to 10 s (bands at 181 k-points) on 16 vCPUs (AMD EPYC), summing to 24 s.", "Our DFT code, r²SCAN+rVV10+SOC single point with band energies, 2 runs (26 atoms, 24 k-points): 11 s (bands at 15 k-points) and 12 s (with a search for the band edges over many further k-points) on 16 vCPUs (AMD EPYC).", "Together these used 33 vCPU-minutes."]}}